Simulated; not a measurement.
{"formula": "MgTa2O6", "space_group": "Pbcn", "property": "point defect", "of": {"defect": "Ti on Ta's site"}, "method": {"name": "HSE06 supercell at one k-point, with the atoms held where r²SCAN left them after a search in PBEsol, and corrected for its size", "program": "VASP 6.6.1, with our DFT code for the band gap and the permittivities, and pydefect 0.10.1 for the correction"}, "notes": ["Charges from +3 to −2 were calculated, in a supercell of 144 atoms whose images lie 11.4 Å apart. There, at one mean-value k-point, away from Γ, VASP relaxed 18 defect structures with PBEsol, and then, with r²SCAN, the best at each charge that the defect held. A relaxation stops, often at its first step in the second functional, once it is predicted to gain under 4 meV more in the first or 8 meV in the second, and that gain is counted. One that runs out of steps may have up to 50 meV left. The size correction (after Kumagai and Oba) uses a static permittivity of 12 to 24 by axis.", "Where Ti has a partly filled d or f shell, its levels are less sure, since its structures and spins come from semilocal functionals, and a hybrid too can misplace such a shell.", "Only the nearest neighbours are listed, so longer bonds may be left out.", "The remaining notes are on the crystal's structure and ground state.", "In a wide-gap oxide of Ti, V, Nb, Ta, Mo or W, the gap in r²SCAN is typically 0 to 15% below the measured edge of absorption, by our tests."], "caution": "Some of these results are doubtful; see the notes after them.", "structure": {"cell": {"a": 14.19, "b": 5.713, "c": 5.038}, "sites": [["Mg", "4c", 0, 0.1606, 0.25], ["Ta", "8d", 0.1598, 0.3215, 0.7424], ["O", "8d", 0.0793, 0.1155, 0.5902], ["O", "8d", 0.0962, 0.3952, 0.0712], ["O", "8d", 0.2442, 0.3745, 0.4176]], "relaxed_in": "r²SCAN", "starting_structure": "a guess, made by putting other elements into another crystal's structure, and relaxing or resizing it with learned potentials"}, "values": {"host_band_gap_eV": 5.76, "stable_charges": null, "transition_levels": [{"charges": "+2/0", "above_valence_band_eV": null, "below_conduction_band_eV": null}, {"charges": "0/-1", "above_valence_band_eV": 1.13, "below_conduction_band_eV": 4.63}, {"charges": "-1/-2", "above_valence_band_eV": 5.14, "below_conduction_band_eV": 0.62}]}, "ground_state": {"method": "r²SCAN", "program": "our DFT code", "energy_above_hull_meV_per_atom": 0, "magnetic_order": "none"}, "notes_on_the_results": {"notes": ["VASP then ran HSE06 on six of the defect's structures and on the perfect cell, with the atoms held. Those are the states that were stable in r²SCAN or might become so, with any other spin that lay lowest in PBEsol but that neither of the two could hold, and the hybrid hasn't tested any other charge. The valence-band top is the perfect cell's highest level, moved by r²SCAN's step from its k-point to the true top, and the gap of 5.8 eV is HSE06's by our DFT code. These values leave out spin–orbit coupling, which narrows the ground state's gap by 0.03 eV.", "The study in r²SCAN has these doubts. The closed shell at a charge of +1 came out unstable beside a stable open one, from whose structure it wasn't started. So a lower form or spin of it may have been missed, and its energy and levels aren't settled. The hybrid ran only on its structures, so a level beside a charge of +1 isn't settled here either.", "As the Fermi level rises through the gap, the defect's charge seems to go from +2 to 0, then −1, then −2. (+2/0) isn't settled, and came out 0.99 eV above the valence-band top and 4.77 eV below the conduction-band bottom. It takes more than one electron at once (negative U), and there the charge +1 lies 0.36 eV higher. (0/−1) lies 1.13 eV above the valence-band top and 4.63 eV below the conduction-band bottom. (−1/−2) lies 5.14 eV above the valence-band top and 0.62 eV below the conduction-band bottom.", "Counting from the valence-band top, the study from r²SCAN's energies, in the same gap, has (+3/+2) at 0.15 eV; (+2/0) at 0.84 eV; (0/−1) at 1.18 eV; (−1/−2) at 5.35 eV. Not all of that study's levels are settled.", "At a charge of −1, it has 5 O at 1.74 to 2.08 Å, where Ta had 5 O at 1.81 to 2.05 Å. At a charge of −2, with one unpaired electron and 90% of the atoms' spin on one Ti, it has 5 O at 1.78 to 2.12 Å, where Ta had 5 O at 1.81 to 2.05 Å. At a charge of 0, with one unpaired electron and 80% of the atoms' spin on one O, it has 6 O at 1.87 to 2.09 Å, where Ta had 6 O at 1.81 to 2.29 Å. At a charge of +2, with one unpaired electron and 91% of the atoms' spin on two O, it has 5 O at 1.81 to 2.00 Å, where Ta had 5 O at 1.81 to 2.05 Å (of which 1 O is now 2.25 Å away), and lies 0.6 Å off the site, and one O atom has moved 1.2 Å off its site, and two O have formed a bond of 1.34 Å.", "At a charge of +2, HSE06 leaves a force of 1.3 eV/Å, net of any in the perfect cell, on an atom, so that state might gain up to some tenths of an eV by relaxing.", "In the study in r²SCAN, the last electron at a charge of −2 is bound hardly more deeply, if at all, than one that traps itself in the perfect crystal, which gains 0.62 eV with its self-interaction avoided. So it may belong or pass to the host, and that charge may not be stable. In such a compound of Ta, HSE06's gap may be too wide as well as too narrow, and the levels' depths err with it."], "on_the_method": {"known_error": "Only two deep acceptors' levels were checked, which were 0.06 and 0.13 eV deeper than measured."}}, "run_times": {"this_property": ["Our DFT code, r²SCAN single point (36 atoms, 24 k-points): 12 s on 4 vCPUs (Intel Xeon).", "Our DFT code, HSE06 single point with band energies (36 atoms, 18 k-points, bands at 2 k-points): 74 s on 16 vCPUs (AMD EPYC).", "Our DFT code, r²SCAN single point with band energies (36 atoms, 50 k-points, bands at 4 k-points): 5 s on 16 vCPUs (AMD EPYC).", "Our DFT code, r²SCAN DFPT Γ-point phonons, permittivity and Born charges with their ground state (36 atoms, 24 k-points, further k-points of its own for the field's response): 77 s on 16 vCPUs (AMD EPYC).", "pydefect, finite-size charge corrections, 25 runs: 1 to 2 s each on 4 vCPUs, summing to 48 s.", "Its runs, timed or not, include those on the perfect crystal, and the semilocal search for the defect's structures."]}}